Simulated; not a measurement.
{"material": "amorphous Si₁₆Sb₁₂Te₄₉S₂₃", "family": "selector and phase-change alloys", "design": {"base": "Te", "second": "Si", "second_percent": 16, "third": "Sb", "third_percent": 12, "fourth": "S", "fourth_percent": 23}, "nominal_atomic_percent": {"S": 23.0, "Sb": 12.0, "Si": 16.0, "Te": 49.0}, "method": "One cell of this glass, which learned potentials quenched from the melt and DFT then relaxed. One cell's values scatter about the glass's. The melts were cooled under a load, which was chosen to bring six trial glasses near their measured densities. So fast a quench leaves more disorder than a real glass has, and the composition may really crystallise or unmix. VASP then calculated the cells in r²SCAN+rVV10 at one k-point, without spin. A learned potential proposes how the ions follow a strain or a field, and directions in which it slides are pinned. That can leave one cell's modulus a fifth too high. The moduli are Voigt's averages, an upper bound. Neighbours are counted within 0.4 Å of the sum of their covalent radii but not across four-membered rings, and their means are over the atoms. The mean bond length averages each kind of bond's median. The formation energy is from the elements' crystals and molecules, with no correction. The electrons' responses are plain r²SCAN's. The spectrum is of independent electrons on a finer mesh, with the empty bands raised by HSE06's shift. Tauc's line is fitted where α is 100,000 to 400,000 per cm. The index is at 1550 nm, from that spectrum alone. The index leaves out the defects' absorption, below the Tauc gap or under 0.25 eV in r²SCAN. A nearly gapless cell's index can be a fifth from the others'.", "check_against_measurements": {"summary": "Against measurements on chalcogenide films and glasses, this method's mean error, and its root-mean-square error in a change, were: density 3% low and 4% (32 cases, and 1 with no value); Young's modulus 14% low and 20% (32 cases); index 7% high and 11% (18 cases); dielectric constant κ 4% high and 24% (8 cases, and 2 with no value); Tauc gap 22% low and 29% (27 cases). Over amorphous materials of all sorts, they were 1% high and 2% for 50 bond lengths, and 1% high and 13% for 53 coordination numbers. Between like materials the Tauc gap did no better than predicting no change. There were too few cases to judge dielectric constant κ. No formation energy or thermal conductivity was compared.", "properties": {"density": {"bar": "met", "least_change_taken_as_resolved": "10%"}, "Young's modulus": {"bar": "missed, with an error in a change of 20%, against a bar of 13% and 44% for predicting no change", "least_change_taken_as_resolved": "22%"}, "refractive index": {"bar": "missed, with an error in a change of 11%, against a bar of 3.5% and 22% for predicting no change", "least_change_taken_as_resolved": "13%"}, "mean bond length": {"bar": "missed, with an error in a change of 2.7% among films, against a bar of 2% and 22% for predicting no change", "least_change_taken_as_resolved": "4%"}, "mean coordination number": {"bar": "missed, with an error in a change of 13% (15% among films), against a bar of 10% and 69% for predicting no change", "least_change_taken_as_resolved": "17%"}}, "failed": {"Tauc gap, between like materials": "an error in a change of 29%, against a bar of 9% and 24% for predicting no change"}}, "atoms_in_the_cell": {"S": 23, "Sb": 12, "Si": 16, "Te": 49}, "density_g_per_cm3": 4.419, "youngs_modulus_gpa": 16.821, "mean_coordination": 2.56, "mean_bond_length_angstrom": 2.543, "formation_energy_ev_per_atom": -0.166, "refractive_index": 3.291, "tauc_gap_ev": 0.986, "bulk_modulus_gpa": 14.392, "shear_modulus_gpa": 6.444, "hse06_gap_between_levels_at_gamma_ev": 0.276, "failures": ["It gave no response to a field. Its gap in r²SCAN is under 0.25 eV, which is too narrow for a finite field."], "structure_from_the_learned_potential": {"cubic_cell_side_angstrom": 14.864, "positions_angstrom": {"S": [[14.608, 6.13, 3.249], [3.124, 11.989, 3.762], [4.626, 14.26, 12.178], [0.623, 8.607, 5.53], [2.548, 4.671, 1.455], [14.117, 2.522, 3.946], [5.954, 4.597, 6.353], [11.471, 5.754, 5.459], [3.431, 5.138, 8.887], [5.092, 0.931, 9.012], [0.217, 1.644, 0.76], [2.071, 8.239, 1.55], [4.068, 14.098, 6.439], [14.47, 14.027, 2.807], [3.912, 8.187, 7.083], [5.494, 10.929, 5.839], [3.099, 6.327, 4.399], [1.364, 8.056, 9.077], [9.125, 5.526, 7.68], [8.715, 3.959, 4.468], [7.431, 13.563, 7.47], [6.544, 1.305, 5.082], [8.471, 2.148, 7.495]], "Sb": [[9.762, 8.241, 10.827], [4.608, 10.01, 3.717], [12.748, 11.095, 11.785], [0.26, 11.291, 0.157], [6.031, 0.091, 0.307], [5.848, 4.488, 8.873], [12.705, 4.488, 10.605], [1.622, 0.799, 8.512], [6.144, 12.26, 11.812], [0.287, 1.215, 12.103], [10.903, 11.505, 8.009], [10.536, 8.636, 14.842]], "Si": [[3.158, 6.527, 2.286], [3.345, 7.253, 8.919], [3.288, 4.828, 14.313], [5.767, 0.763, 11.049], [0.051, 7.482, 1.584], [5.4, 13.839, 8.109], [3.693, 12.068, 5.818], [7.382, 3.104, 5.909], [1.025, 6.606, 4.897], [0.954, 1.551, 4.855], [8.075, 0.39, 6.307], [1.927, 8.988, 7.205], [11.282, 5.303, 7.55], [13.727, 1.147, 2.352], [9.325, 5.719, 5.546], [1.249, 14.853, 1.649]], "Te": [[13.287, 9.392, 1.669], [7.136, 2.211, 1.832], [8.129, 8.827, 13.066], [8.13, 7.827, 4.847], [12.357, 3.506, 0.34], [11.523, 5.558, 1.908], [4.742, 7.926, 10.89], [11.939, 3.028, 8.376], [4.24, 10.489, 13.1], [11.335, 12.432, 1.805], [3.432, 2.438, 13.626], [2.339, 3.209, 6.164], [13.139, 13.079, 14.267], [0.532, 13.858, 10.443], [2.888, 0.809, 3.343], [12.632, 6.884, 8.906], [11.341, 1.281, 1.66], [1.819, 6.341, 12.881], [6.841, 7.134, 9.282], [5.458, 6.178, 14.159], [8.893, 5.732, 0.924], [7.205, 13.522, 2.474], [4.264, 11.969, 0.5], [10.141, 5.226, 11.931], [13.366, 10.631, 9.019], [9.702, 11.284, 14.658], [14.756, 14.817, 6.48], [11.145, 14.303, 8.258], [8.104, 14.721, 10.901], [0.795, 3.062, 10.041], [10.003, 11.567, 4.276], [8.505, 14.747, 13.668], [12.132, 8.247, 12.365], [5.632, 6.829, 1.994], [0.333, 5.013, 6.722], [10.273, 8.766, 3.358], [12.254, 1.589, 12.128], [11.456, 13.985, 11.151], [14.386, 6.121, 14.356], [8.69, 3.26, 14.651], [9.487, 11.147, 10.417], [2.089, 13.721, 14.449], [1.762, 11.472, 7.335], [10.207, 14.518, 5.224], [0.543, 10.251, 12.439], [5.927, 3.038, 12.124], [8.705, 3.222, 10.693], [6.743, 10.786, 1.964], [4.93, 11.703, 9.345]]}}, "structure_relaxed_by_dft": {"cubic_cell_side_angstrom": 14.954, "positions_angstrom": {"S": [[14.698, 6.223, 3.188], [3.185, 12.216, 3.789], [4.811, 14.327, 12.379], [0.7, 8.808, 5.417], [2.703, 4.706, 1.403], [13.975, 2.452, 3.953], [6.057, 4.622, 6.416], [11.542, 5.702, 5.574], [3.357, 5.245, 8.74], [5.135, 0.902, 9.211], [0.055, 1.649, 0.76], [2.025, 8.253, 1.355], [4.077, 14.244, 6.565], [14.529, 14.084, 2.808], [3.942, 8.34, 7.092], [5.535, 11.068, 5.837], [3.12, 6.512, 4.29], [1.303, 8.168, 8.972], [9.152, 5.533, 7.758], [8.809, 3.859, 4.596], [7.4, 13.609, 7.618], [6.582, 1.279, 5.179], [8.455, 2.094, 7.64]], "Sb": [[9.811, 8.219, 10.862], [4.67, 10.236, 3.668], [12.887, 11.149, 11.803], [0.296, 11.315, 0.112], [6.213, 0.054, 0.33], [5.73, 4.517, 8.903], [12.832, 4.543, 10.784], [1.708, 1.009, 8.523], [6.206, 12.268, 11.91], [0.548, 1.376, 12.222], [10.995, 11.503, 8.047], [10.56, 8.562, 14.847]], "Si": [[3.166, 6.628, 2.165], [3.286, 7.361, 8.866], [3.378, 4.841, 14.327], [5.961, 0.692, 11.19], [0.03, 7.447, 1.427], [5.379, 13.931, 8.252], [3.769, 12.238, 5.844], [7.437, 3.061, 6.022], [1.048, 6.79, 4.779], [0.785, 1.616, 4.88], [8.051, 0.338, 6.451], [1.946, 9.117, 7.146], [11.306, 5.314, 7.674], [13.695, 1.064, 2.342], [9.401, 5.65, 5.628], [1.164, 0.027, 1.634]], "Te": [[13.374, 9.376, 1.482], [7.0, 2.336, 1.869], [8.16, 8.73, 13.121], [8.197, 7.723, 4.824], [11.962, 3.275, 0.118], [11.671, 5.344, 1.914], [4.575, 7.916, 10.969], [11.985, 3.069, 8.586], [4.344, 10.522, 13.295], [11.443, 12.335, 1.86], [3.605, 2.413, 13.757], [2.234, 3.354, 6.024], [13.19, 13.053, 14.41], [0.965, 14.129, 10.582], [2.744, 0.916, 3.359], [12.631, 6.911, 9.025], [11.302, 0.994, 1.598], [1.788, 6.255, 12.907], [6.762, 7.137, 9.475], [5.6, 6.155, 14.176], [8.95, 5.788, 1.347], [7.422, 13.647, 2.523], [4.285, 12.122, 0.543], [10.169, 5.172, 12.152], [13.528, 10.776, 9.021], [9.777, 11.265, 14.783], [14.753, 0.127, 6.652], [11.16, 14.304, 8.358], [8.341, 14.765, 11.058], [0.9, 3.239, 10.128], [10.026, 11.538, 4.369], [8.724, 14.933, 13.815], [12.215, 8.265, 12.429], [5.62, 7.078, 1.837], [0.342, 5.236, 6.644], [10.356, 8.767, 3.456], [12.531, 1.579, 12.176], [11.753, 14.053, 11.233], [14.504, 5.806, 14.453], [8.524, 3.489, 14.832], [9.51, 11.056, 10.416], [2.076, 13.855, 14.544], [1.817, 11.616, 7.342], [10.173, 14.509, 5.365], [0.624, 10.492, 12.384], [6.149, 3.019, 12.241], [8.697, 3.406, 10.67], [6.854, 10.988, 1.93], [4.77, 11.838, 9.502]]}}, "run_times": ["melt and quench on a learned NEP in LAMMPS, and an anneal on PET-MAD-S 1.6, 6 runs (100 atoms): 881 to 941 s each on 4 vCPUs (AMD EPYC).", "r²SCAN+rVV10 relaxation in VASP, 6 runs (100 atoms): 588 to 1,110 s each on 16 vCPUs (AMD EPYC, Intel Xeon).", "r²SCAN response to a field in VASP, with no result, 2 runs: 91 to 5,893 s each on 16 vCPUs (AMD EPYC).", "r²SCAN+rVV10 elastic constants in VASP, 6 runs (100 atoms): 715 to 1,676 s each on 16 vCPUs (AMD EPYC).", "HSE06 levels in VASP, 4 runs (100 atoms): 155 to 223 s each on 16 vCPUs (AMD EPYC, Intel Xeon).", "r²SCAN optical spectrum in VASP, 4 runs (100 atoms): 627 to 911 s each on 16 vCPUs (AMD EPYC, Intel Xeon).", "r²SCAN response to a field in VASP, 2 runs (100 atoms): 2,946 to 4,643 s each on 16 vCPUs (AMD EPYC).", "r²SCAN+rVV10 force constants in VASP, 2 runs (100 atoms): 517 to 568 s each on 16 vCPUs (AMD EPYC)."]}